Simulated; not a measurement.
{"material": "Tl(0001) on Na₂O(110) (antifluorite structure)", "family": "metal films on oxides and halides", "design": {"metal": "Tl(0001)", "substrate": "Na2O(110)"}, "interface": "Tl(0001) on Na₂O(110) (antifluorite structure)", "metal_structure": "hcp", "model": "A clean film on a clean face, at 0 K. It is strained to a common cell with at least six of its atoms to a layer, and never to a smaller one or a multiple of that, even where the two lattices match, so it usually meets the face at many different sites. The work of adhesion is the work to part them, or twice the metal's surface energy if that is less. The contact angle follows from it by the Young–Dupré equation.", "method": "r²SCAN+rVV10 with PAW at 450 eV, in the DFT code. The learned potential PET-MAD searched for the face's reconstruction and the film's placing, and DFT relaxed the lowest that it found, with the ceramic's lower half held and the film's outer layers rigid. There is no dipole correction. Each material's crystal and surface energy, and an insulator's band edges, were calculated once beforehand, and aren't among this design's timed runs.", "check_against_measurements": {"summary": "The work of adhesion was compared with published wetting, mostly read at second hand (Harding 1970, Ogino 1973, Li 1992, Gladkikh 2015, and others). Nearly all is of liquid drops, whose works were divided by 0.78, the median ratio of the liquids' measured tensions to the calculated surface energies. On 46 pairs, changes were 0.73 J/m² off, against 0.84 for predicting none, but changes of substrate alone were no better than predicting none, and Fe, Co and Ni on silica came out about 1 J/m² too low. So the least change is supported only for a change of metal. A single contact angle, fitted to all pairs, does better, at 0.60. Pairs that reacted in the laboratory were left out, though some are allowed here, such as Ti on MgO. The angle was not scored, and the height and the barrier are unchecked. Three pairs that were found later, on Y₂O₃ and BaTiO₃, were missed by 0.4 to 0.6 J/m², and leave those figures nearly as they are. Only 16 of the listed crystals were compared, so the rest are unchecked, as are films of Sb, Bi and compounds.", "properties": {"work of adhesion": {"bar": "missed, with an error in a change of 0.73 J/m² where at most 0.45 was allowed, and 73% of signs right where 80% were needed", "least_change_taken_as_resolved": "0.8 J/m²"}}, "failed": {"a work of adhesion's change between two substrates": "an error in a change of 0.68 J/m², against a bar of 0.45 and 0.60 for predicting no change"}}, "warnings": ["A barrier below about 1 eV may be no barrier at all, since r²SCAN's Fermi level stops near its own conduction edge, which lies up to 0.8 eV below HSE06's."], "caution": "Some of these results are doubtful; see the notes after them.", "work_of_adhesion_J_per_m2": 0.72, "work_to_part_J_per_m2": 0.72, "work_to_part_before_sides_relax_J_per_m2": 0.85, "work_to_part_by_PET_MAD_J_per_m2": 0.68, "given_back_as_sides_relax_J_per_m2": {"film": 0.1, "ceramic": 0.03}, "contact_angle_degrees": 57, "metal_surface_energy_J_per_m2": 0.47, "ceramic_surface_energy_mean_of_both_faces_J_per_m2": 0.77, "first_layer_above_highest_ceramic_atom_angstrom": 2.68, "first_layer_to_nearest_ceramic_atom": {"Tl–Na": {"least_angstrom": 3.25, "mean_angstrom": 3.31, "film_atoms": 10, "film_atoms_near_the_least": 10, "near_means_within_angstrom": 0.35}, "Tl–O": {"least_angstrom": 2.48, "mean_angstrom": 3.54, "film_atoms": 10, "film_atoms_near_the_least": 5, "near_means_within_angstrom": 0.35}}, "in_the_top_angstrom_of_a_cell_of_the_bare_face": "2 Na and 1 O", "area_angstrom2": 106.1, "film_principal_strains": [0.0507, -0.0422], "angle_as_laid_between_film_shortest_in_plane_bond_and_face_shortest_repeat_degrees": 8.9, "k_mesh": [4, 2, 1], "electron_barrier_with_HSE06_edges_eV": 0.76, "ceramic_HSE06_gap_on_its_mesh_eV": 3.55, "barrier_range_over_the_middle_atoms_eV": 0.22, "barrier_definition": "The bulk's HSE06 conduction edge, lined up on the electrostatic potential at the slab's middle atoms, less the slab's r²SCAN+rVV10 Fermi level. The range is the span of those atoms' line-ups. That span is between single sites of a thin, relaxed slab, and isn't the mean's error. In 173 test designs the innermost atoms alone moved the mean by at most about 0.25 eV.", "bulk_HSE06_and_r2SCAN_edges_seconds_on_16_CPUs": 11, "crystals": ["Na₂O is indexed in Fm-3m, with a = 5.478 Å, as DFT relaxed it. It started from the Crystallography Open Database's entry 1010876, which PET-MAD relaxed first."], "structure_relaxed_by_PET_MAD": {"cell_angstrom": [[3.873, 5.478, 0.0], [-11.62, 10.956, 0.0], [0.0, 0.0, 29.955]], "elements": ["Na", "Na", "Na", "Na", "Na", "Na", "Na", "Na", "Na", "Na", "O", "O", "O", "O", "O", "Na", "Na", "Na", "Na", "Na", "O", "O", "O", "O", "O", "Na", "Na", "Na", "Na", "Na", "Na", "Na", "Na", "Na", "Na", "Na", "Na", "Na", "Na", "Na", "O", "O", "O", "O", "O", "Na", "Na", "Na", "Na", "Na", "Na", "Na", "Na", "Na", "Na", "O", "O", "O", "O", "O", "Na", "Na", "Na", "Na", "Na", "Na", "Na", "Na", "Na", "Na", "O", "O", "O", "O", "O", "Tl", "Tl", "Tl", "Tl", "Tl", "Tl", "Tl", "Tl", "Tl", "Tl", "Tl", "Tl", "Tl", "Tl", "Tl", "Tl", "Tl", "Tl", "Tl", "Tl", "Tl", "Tl", "Tl", "Tl", "Tl", "Tl", "Tl", "Tl", "Tl", "Tl", "Tl", "Tl", "Tl", "Tl", "Tl", "Tl", "Tl", "Tl", "Tl", "Tl"], "positions_angstrom": [[-9.682, 9.682, 5.503], [-1.935, 9.682, 5.503], [-5.808, 9.682, 5.503], [1.939, 4.205, 5.503], [-1.935, 4.205, 5.503], [-5.811, 12.209, 5.5], [-1.938, 6.732, 5.5], [-5.811, 6.732, 5.5], [-9.685, 12.209, 5.5], [1.936, 6.732, 5.5], [-7.747, 10.947, 5.656], [-3.873, 5.47, 5.656], [-3.873, 10.947, 5.656], [-7.747, 16.425, 5.656], [0.0, 5.47, 5.656], [-7.747, 12.32, 7.475], [-3.874, 6.842, 7.475], [-3.874, 12.32, 7.475], [-0.0, 1.364, 7.475], [-0.0, 6.842, 7.475], [-5.812, 13.69, 7.404], [-1.938, 8.212, 7.404], [-5.812, 8.212, 7.404], [-9.685, 13.69, 7.404], [-1.938, 2.734, 7.404], [-7.744, 15.053, 7.477], [-3.871, 9.575, 7.477], [-7.744, 9.575, 7.477], [0.003, 4.097, 7.477], [-3.871, 4.097, 7.477], [-9.684, 9.586, 9.41], [-1.937, 9.586, 9.41], [-5.81, 9.586, 9.41], [1.937, 4.108, 9.41], [-1.937, 4.108, 9.41], [-5.81, 12.325, 9.41], [-1.937, 6.847, 9.41], [-5.81, 6.847, 9.41], [-9.684, 12.325, 9.41], [1.937, 6.847, 9.41], [-7.747, 10.956, 9.41], [-3.873, 5.478, 9.41], [-3.873, 10.956, 9.41], [0.0, 0.0, 9.41], [0.0, 5.478, 9.41], [-7.743, 12.334, 11.327], [-3.876, 6.856, 11.324], [-3.87, 12.331, 11.324], [-0.001, 1.379, 11.323], [-0.002, 6.856, 11.321], [-7.746, 15.048, 11.324], [-3.875, 9.568, 11.324], [-7.75, 9.571, 11.325], [0.001, 4.092, 11.32], [-3.873, 4.092, 11.322], [-5.809, 13.692, 11.414], [-1.935, 8.213, 11.411], [-5.811, 8.213, 11.412], [1.936, 2.736, 11.41], [-1.937, 2.736, 11.407], [-9.684, 9.622, 13.307], [-1.933, 9.619, 13.298], [-5.816, 9.618, 13.297], [1.935, 4.139, 13.291], [-1.932, 4.14, 13.29], [-5.798, 12.282, 13.296], [-1.933, 6.802, 13.298], [-5.814, 6.796, 13.3], [-9.686, 12.281, 13.293], [1.932, 6.802, 13.289], [-7.75, 10.955, 13.203], [-3.871, 5.474, 13.196], [-3.874, 10.949, 13.202], [-7.752, 16.428, 13.198], [-0.001, 5.47, 13.194], [-7.736, 21.91, 15.627], [-9.687, 19.171, 16.335], [-13.505, 19.151, 16.347], [-11.584, 21.9, 15.621], [-13.575, 24.566, 16.355], [-17.436, 24.665, 16.365], [-11.644, 27.311, 15.651], [-15.479, 27.422, 15.639], [-7.77, 16.441, 15.627], [-5.841, 19.173, 16.362], [-5.937, 21.727, 18.815], [-7.827, 18.96, 18.97], [-11.502, 19.314, 18.97], [-9.551, 22.054, 18.812], [-13.044, 22.411, 18.828], [-16.264, 23.263, 18.961], [-11.286, 25.259, 18.952], [-14.555, 26.179, 18.894], [-17.893, 26.844, 18.821], [-15.786, 29.474, 18.973], [-7.313, 22.852, 21.697], [-9.25, 20.113, 21.697], [-12.736, 20.661, 21.697], [-10.799, 23.4, 21.697], [-14.285, 23.948, 21.697], [-17.771, 24.496, 21.697], [-12.348, 26.687, 21.697], [-15.834, 27.235, 21.697], [-7.7, 16.827, 21.697], [-5.763, 19.566, 21.697], [-5.634, 21.574, 24.455], [-7.571, 18.835, 24.455], [-11.057, 19.383, 24.455], [-9.12, 22.122, 24.455], [-12.606, 22.67, 24.455], [-16.093, 23.218, 24.455], [-10.67, 25.409, 24.455], [-14.156, 25.956, 24.455], [-17.642, 26.504, 24.455], [-15.705, 29.243, 24.455]]}, "structure_relaxed_by_DFT": {"cell_angstrom": [[3.873, 5.478, 0.0], [-11.62, 10.956, 0.0], [0.0, 0.0, 29.955]], "elements": ["Na", "Na", "Na", "Na", "Na", "Na", "Na", "Na", "Na", "Na", "O", "O", "O", "O", "O", "Na", "Na", "Na", "Na", "Na", "O", "O", "O", "O", "O", "Na", "Na", "Na", "Na", "Na", "Na", "Na", "Na", "Na", "Na", "Na", "Na", "Na", "Na", "Na", "O", "O", "O", "O", "O", "Na", "Na", "Na", "Na", "Na", "Na", "Na", "Na", "Na", "Na", "O", "O", "O", "O", "O", "Na", "Na", "Na", "Na", "Na", "Na", "Na", "Na", "Na", "Na", "O", "O", "O", "O", "O", "Tl", "Tl", "Tl", "Tl", "Tl", "Tl", "Tl", "Tl", "Tl", "Tl", "Tl", "Tl", "Tl", "Tl", "Tl", "Tl", "Tl", "Tl", "Tl", "Tl", "Tl", "Tl", "Tl", "Tl", "Tl", "Tl", "Tl", "Tl", "Tl", "Tl", "Tl", "Tl", "Tl", "Tl", "Tl", "Tl", "Tl", "Tl", "Tl", "Tl"], "positions_angstrom": [[-9.682, 9.682, 5.503], [-1.935, 9.682, 5.503], [-5.808, 9.682, 5.503], [1.939, 4.205, 5.503], [-1.935, 4.205, 5.503], [-5.811, 12.209, 5.5], [-1.938, 6.732, 5.5], [-5.811, 6.732, 5.5], [-9.685, 12.209, 5.5], [1.936, 6.732, 5.5], [-7.747, 10.947, 5.656], [-3.873, 5.47, 5.656], [-3.873, 10.947, 5.656], [-7.747, 16.425, 5.656], [0.0, 5.47, 5.656], [-7.747, 12.32, 7.475], [-3.874, 6.842, 7.475], [-3.874, 12.32, 7.475], [-0.0, 1.364, 7.475], [-0.0, 6.842, 7.475], [-5.812, 13.69, 7.404], [-1.938, 8.212, 7.404], [-5.812, 8.212, 7.404], [-9.685, 13.69, 7.404], [-1.938, 2.734, 7.404], [-7.744, 15.053, 7.477], [-3.871, 9.575, 7.477], [-7.744, 9.575, 7.477], [0.003, 4.097, 7.477], [-3.871, 4.097, 7.477], [-9.684, 9.586, 9.41], [-1.937, 9.586, 9.41], [-5.81, 9.586, 9.41], [1.937, 4.108, 9.41], [-1.937, 4.108, 9.41], [-5.81, 12.325, 9.41], [-1.937, 6.847, 9.41], [-5.81, 6.847, 9.41], [-9.684, 12.325, 9.41], [1.937, 6.847, 9.41], [-7.747, 10.956, 9.41], [-3.873, 5.478, 9.41], [-3.873, 10.956, 9.41], [0.0, 0.0, 9.41], [0.0, 5.478, 9.41], [-7.744, 12.333, 11.356], [-3.879, 6.858, 11.351], [-3.877, 12.33, 11.355], [0.005, 1.379, 11.35], [0.003, 6.859, 11.346], [-7.743, 15.053, 11.354], [-3.878, 9.573, 11.354], [-7.752, 9.575, 11.354], [0.007, 4.099, 11.347], [-3.87, 4.098, 11.348], [-5.81, 13.692, 11.407], [-1.936, 8.217, 11.394], [-5.816, 8.212, 11.403], [1.94, 2.739, 11.402], [-1.932, 2.741, 11.396], [-9.685, 9.626, 13.364], [-1.931, 9.624, 13.341], [-5.826, 9.615, 13.351], [1.942, 4.152, 13.351], [-1.92, 4.153, 13.338], [-5.808, 12.276, 13.361], [-1.932, 6.806, 13.332], [-5.822, 6.792, 13.357], [-9.68, 12.284, 13.35], [1.941, 6.81, 13.335], [-7.749, 10.953, 13.202], [-3.87, 5.476, 13.189], [-3.878, 10.941, 13.2], [-7.744, 16.434, 13.197], [0.007, 5.481, 13.188], [-7.708, 21.966, 15.679], [-9.625, 19.229, 16.367], [-13.476, 19.17, 16.342], [-11.568, 21.903, 15.664], [-13.619, 24.5, 16.406], [-17.435, 24.638, 16.433], [-11.678, 27.263, 15.697], [-15.504, 27.397, 15.709], [-7.757, 16.481, 15.692], [-5.816, 19.203, 16.412], [-5.907, 21.687, 18.773], [-7.799, 18.908, 18.955], [-11.479, 19.242, 18.93], [-9.496, 22.009, 18.759], [-12.936, 22.367, 18.815], [-16.191, 23.142, 18.915], [-11.264, 25.257, 18.896], [-14.572, 26.114, 18.903], [-17.895, 26.816, 18.809], [-15.737, 29.396, 18.941], [-7.333, 22.881, 21.569], [-9.269, 20.142, 21.569], [-12.756, 20.69, 21.569], [-10.819, 23.429, 21.569], [-14.305, 23.977, 21.569], [-17.791, 24.524, 21.569], [-12.368, 26.716, 21.569], [-15.854, 27.263, 21.569], [-7.72, 16.855, 21.569], [-5.783, 19.594, 21.569], [-5.654, 21.603, 24.328], [-7.591, 18.864, 24.328], [-11.077, 19.412, 24.328], [-9.14, 22.151, 24.328], [-12.626, 22.698, 24.328], [-16.112, 23.246, 24.328], [-10.69, 25.437, 24.328], [-14.176, 25.985, 24.328], [-17.662, 26.533, 24.328], [-15.725, 29.272, 24.328]]}, "notes_on_the_results": {"warnings": ["The first layer's atoms have moved sideways against one another by 0.9 Å in rms, so that layer has turned or rearranged under the rest of the film, and the results are for that structure. In PET-MAD this placing takes 0.68 J/m² to part, against a median of 0.68 for all 16."]}, "run_times": ["search of a film's placings with PET-MAD (115 atoms): 150 s on 16 vCPUs (AMD EPYC).", "r²SCAN+rVV10 relaxation of a slab, 5 runs (40 to 115 atoms): 36 to 419 s each on 16 vCPUs (AMD EPYC, Intel Xeon).", "r²SCAN+rVV10 levels of a slab (115 atoms): 83 s on 16 vCPUs (AMD EPYC)."]}